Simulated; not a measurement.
{"formula": "SrCaIr2N2", "space_group": "P-4m2", "property": "plasma frequency and Fermi velocity", "method": {"name": "r²SCAN", "program": "The DFT code and BoltzTraP2 26.3.1", "known_error": "In our tests on 28 metals, its plasma frequencies missed the measured ones by 13% in the median and were mostly too high, most of all in the magnets Fe and FeSn, at 1.7 and 2.6 times the measured."}, "notes": ["BoltzTraP2 interpolated the bands from 455 irreducible k-points. The sums over the Fermi surface are at 300 K, without spin–orbit coupling. The plasma frequency is Drude's, unscreened. All electrons are taken to have one mean free path λ, which isn't calculated. Correlations that make electrons heavier are left out."], "values": {"plasma_frequency_eV": 5.69, "rms_fermi_velocity_1e5_m_per_s": 9.16, "resistivity_times_mean_free_path_1e-16_ohm_m2": 14.0, "lowest_plasma_frequency_eV": 1.46, "highest_plasma_frequency_eV": 6.89, "resistivity_times_mean_free_path_along_best_axis_1e-16_ohm_m2": 9.63, "resistivity_times_mean_free_path_along_worst_axis_1e-16_ohm_m2": 171}, "structure": {"cell": {"a": 3.732, "c": 7.56}, "sites": [["Sr", "1a", 0, 0, 0], ["Ca", "1d", 0, 0, 0.5], ["Ir", "2f", 0.5, 0.5, 0.2693], ["N", "2g", 0, 0.5, 0.2675]], "relaxed_in": "r²SCAN", "starting_structure": "a calculated one from the Open Quantum Materials Database"}, "ground_state": {"method": "r²SCAN", "program": "dft", "energy_above_hull_meV_per_atom": 0, "magnetic_order": "none"}, "notes_on_the_results": {"notes": ["The plasma frequency is 6.89 eV in the ab plane and 1.46 along c, with a root mean square of 5.69. On their own k-mesh, these sums have 0.26 states per eV and atom at the Fermi level.", "The resistivity times λ is 9.63 × 10⁻¹⁶ Ω m² in the ab plane and 171 along c, with a harmonic mean of 14.0."]}, "run_times": {"this_property": ["r²SCAN single point with band energies, 4 runs (6 atoms, 432 k-points): from 15 s (bands at 75 k-points) to 42 s (bands at 320 k-points) on 4 vCPUs (AMD EPYC), summing to 1.8 min.", "r²SCAN single point with band energies (6 atoms, 432 k-points, bands at 455 k-points): 10 s on 16 vCPUs (AMD EPYC).", "BoltzTraP2, band interpolation and Boltzmann transport, 3 runs (6 atoms, 6 bands): from 9 s (75 irreducible k-points) to 11 s (455 irreducible k-points) on 4 vCPUs (AMD EPYC), summing to 29 s.", "Together these used 12 vCPU-minutes."]}}